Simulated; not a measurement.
{"formula": "Ca10(O2)(PO4)6", "space_group": "P-3", "property": "vacancy", "of": {"defect": "P vacancy", "charge": 0}, "method": {"name": "r²SCAN supercell, relaxed in a fixed cell", "program": "dft", "known_error": "In 25 pure metals the vacancy's energy was 0.3 eV from the measured one on average and up to 1.1 eV off, and five vacancies other than O's in compounds with a gap were 0.2 to 1.1 eV too low; no alloy or metallic compound was checked, and of magnetic compounds only two oxides, whose O vacancies were 0.3 and 0.9 eV too high."}, "notes": ["It is in a supercell of 126 atoms that repeats every 11.6 Å.", "In the compound the chemical potential of P is at most its element's, and wherever it is lower, the vacancy costs less by as much.", "Only the neutral defect was calculated, though in a crystal with a gap a charged one may cost less.", "The remaining notes are on the crystal's structure and ground state.", "The gap in r²SCAN is typically 20 to 30% too narrow, by our tests."], "values": {"formation_energy_with_its_atom_put_in_its_element_eV": 13.06, "the_same_with_no_atom_moved_eV": 16.8, "element_as": "black P (space group Cmce; measured enthalpies usually start from red P or else from white P, which lies higher)", "change_of_net_moment_muB": 1.0}, "structure": {"cell": {"a": 9.35, "c": 6.839}, "sites": [["Ca", "2d", "1/3", "2/3", 0.0133], ["Ca", "2d", "1/3", "2/3", 0.5172], ["Ca", "6g", -0.0078, 0.2396, 0.2414], ["P", "6g", 0.0283, 0.6316, 0.2538], ["O", "2c", 0, 0, 0.1105], ["O", "6g", 0.0704, 0.7596, 0.4173], ["O", "6g", 0.0982, 0.7286, 0.0622], ["O", "6g", 0.1177, 0.5323, 0.287], ["O", "6g", 0.1596, 0.4832, 0.7569]], "relaxed_in": "r²SCAN", "starting_structure": "a guess, made by putting other elements into another crystal's structure, and relaxing or resizing it with learned potentials"}, "ground_state": {"method": "r²SCAN", "program": "dft", "energy_above_hull_meV_per_atom": 0, "magnetic_order": "none"}, "notes_on_the_results": {"notes": ["Relaxing moves the nearest atoms: 4 O by between 0.33 Å inwards and 0.12 Å outwards. That counts only the distance from the site, and the whole move is up to 1.37 Å. The distances that shorten by 0.4 Å or more, to under 3.6 Å, are 1 Ca–O from 3.11 to 2.34 Å, 1 Ca–O from 3.52 to 2.43 Å, 2 O–O from 2.51 to 1.40 Å, 1 Ca–O from 4.54 to 3.26 Å, 1 Ca–O from 4.50 to 3.45 Å, 1 Ca–O from 4.38 to 3.49 Å and 5 more, which may include new bonds.", "The crystal's gap in r²SCAN is 3.62 eV, and the vacancy leaves 4.0 electrons in it, about 0.5 eV above the valence band, and 1.0 empty states in it, about 1.7 eV above the valence band. Further filled levels lie up to about 0.2 eV above the valence band.", "One Ca lies 8.7 Å away, about as far as the supercell reaches, yet its bond to one O, which is 7.8 Å from the defect, goes from 2.66 to 2.78 Å. So the distortion may be that of the defect and its copies together, and a lone one's may differ. A learned potential (PET-OMat) gave DFT its first guess. It also pushed the atoms around this vacancy to look for other minima, and the lowest that it reached in that way led DFT to a higher form. Ten further starting structures for DFT had a new bond or two between the vacancy's anions, or one anion moved into the empty site. One of the first kind gave the lowest form. Also relaxed: the same site from a pushed guess, 0.09 eV higher (its largest move is O's 1.56 Å and its shortest new contact is O–O at 1.39 Å); the same site from the undistorted crystal, 0.13 eV higher (its largest move is O's 0.95 Å, its shortest new contact is O–O at 1.33 Å and its highest filled level lies about 0.4 eV above the valence band); the same site from a starting structure with an anion in the empty site, 0.23 eV higher (its largest move is O's 1.46 Å and its shortest new contact is O–O at 1.42 Å); the same site from a starting structure with an anion in the empty site, 0.32 eV higher; the same site from a starting structure with an anion in the empty site, 0.38 eV higher; the same site from a starting structure with an anion in the empty site, 0.56 eV higher; the same site from a starting structure with bonded anions, 0.61 eV higher."]}, "run_times": {"this_property": ["The learned potential PET-OMat, relaxations of a supercell with a vacancy (125 atoms, 1 defect position): 4.5 min on 16 vCPUs (Intel Xeon).", "r²SCAN relaxation in a fixed cell, 25 runs (4 k-points): from 34 s (126 atoms, 6 steps) to 4.2 min (125 atoms, spin-polarised, 10 steps) on 16 vCPUs, summing to 46 min.", "r²SCAN single point, 30 runs: from 17 s (42 atoms, 81 k-points) to 11 min (125 atoms, 3×3×3 k-mesh, spin-polarised) on 16 vCPUs, summing to 42 min.", "r²SCAN single point (42 atoms, 12 k-points): 12 s on 4 vCPUs (Intel Xeon).", "Together these used 25 vCPU-hours.", "Its runs, timed or not, include those on the perfect crystal, but not any shared ones behind its element's energy."]}}